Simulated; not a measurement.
{"formula": "PaHSeBr", "space_group": "R3m", "property": "plasma frequency and Fermi velocity", "method": {"name": "r²SCAN+rVV10", "program": "The DFT code and BoltzTraP2 26.3.1", "known_error": "In our tests on 28 metals, its plasma frequencies missed the measured ones by 13% in the median and were mostly too high, most of all in the magnets Fe and FeSn, at 1.7 and 2.6 times the measured."}, "notes": ["BoltzTraP2 interpolated the bands from 663 irreducible k-points. The sums over the Fermi surface are at 300 K, without spin–orbit coupling. The plasma frequency is Drude's, unscreened. All electrons are taken to have one mean free path λ, which isn't calculated. Correlations that make electrons heavier are left out.", "In reality an actinide's 5f bands are much changed by spin–orbit coupling and by correlation, which are left out, so these figures are only a rough guide wherever those bands reach the Fermi level.", "These are the figures of the magnetic order that is given, and can change much with that order.", "The remaining notes are on the crystal's structure and ground state.", "Few compounds of Pa have been made, so a missing competing phase is likelier than usual.", "A partly filled 5f shell has several states in r²SCAN, and a calculation can end in one that is up to 0.1 eV per atom above the lowest, with another gap and another ranking of the magnetic orders.", "r²SCAN puts the filled 5f levels of protactinium too high and the empty ones too low, which can close a gap, and then makes its magnetic order unreliable.", "r²SCAN+rVV10 can give a metal moments that are too large, or that the real one lacks, and can choose the wrong order."], "caution": "The crystal's structure or ground state is in some doubt; see the notes after the results.", "structure": {"cell": {"a": 3.921, "c": 20.468}, "sites": [["Pa", "3a", 0, 0, 0], ["H", "3a", 0, 0, 0.3271], ["Se", "3a", 0, 0, 0.7512], ["Br", "3a", 0, 0, 0.5689]], "relaxed_in": "r²SCAN+rVV10", "starting_structure": "a calculated one from the Alexandria database"}, "values": {"plasma_frequency_eV": 0.69, "rms_fermi_velocity_1e5_m_per_s": 0.97, "resistivity_times_mean_free_path_1e-16_ohm_m2": 124, "lowest_plasma_frequency_eV": 0.33, "highest_plasma_frequency_eV": 0.81, "resistivity_times_mean_free_path_along_best_axis_1e-16_ohm_m2": 99.2, "resistivity_times_mean_free_path_along_worst_axis_1e-16_ohm_m2": 248, "spin_polarisation_of_current_percent": 100}, "ground_state": {"method": "r²SCAN+rVV10", "program": "dft", "energy_above_hull_meV_per_atom": 4, "magnetic_order": "ferromagnetic", "kind_of_order_is_decided_in_this_method": false}, "notes_on_the_results": {"notes": ["The plasma frequency is 0.81 eV in the ab plane and 0.33 along c, with a root mean square of 0.69.", "The resistivity times λ is 99.2 × 10⁻¹⁶ Ω m² in the ab plane and 248 along c, with a harmonic mean of 124.", "The mean plasma frequency is 0.69 eV for the majority spin and 0.00 eV for the minority spin, which add in squares. In these sums the two spins have 0.44 and 0.00 states per eV and atom. With one relaxation time, the current's spin polarisation is 100%, in favour of the majority spin.", "The remaining notes are on the crystal's structure and ground state.", "The ground state's moments on protactinium are the spins alone, without the orbital moments that spin–orbit coupling brings. The real moments on protactinium, and their order, may be quite different, or they may vanish.", "The magnetic order is undecided, since the lowest states are too close to rank with confidence."]}, "run_times": {"this_property": ["r²SCAN+rVV10 single point with band energies, 5 runs (4 atoms, 2,704 k-points, spin-polarised): from 27 s (bands at 98 k-points) to 76 s (bands at 266 k-points) on 16 vCPUs (Intel Xeon), summing to 3.6 min.", "BoltzTraP2, band interpolation and Boltzmann transport, 3 runs (4 atoms, 5 bands): from 2 s (98 irreducible k-points) to 6 s (663 irreducible k-points) on 4 vCPUs (AMD EPYC), summing to 11 s.", "Together these used 59 vCPU-minutes."]}}